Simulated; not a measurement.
{"formula": "Li2CuCl4", "space_group": "C2/m", "property": "effective masses", "method": {"name": "r²SCAN without spin–orbit coupling or phonons, as the bare bands' conductivity masses, averaged over each edge's carriers at 300 K", "program": "The DFT code and BoltzTraP2 26.3.1"}, "notes": ["A carrier's mass is the harmonic mean over directions.", "The distance to the next band is the least at one k-point, among the states within 0.1 eV of the edge.", "The moments are held in their order, which a real crystal may have lost at 300 K. Another order, even of nearly the same energy, can halve or double a heavy mass.", "Values are capped at 50 mₑ. A heavier mass is only rough, and the interpolation's noise can make it far too light.", "The remaining notes are on the crystal's structure and ground state.", "r²SCAN can choose the wrong magnetic order, or give one to a crystal that really has none."], "caution": "Some of these results are doubtful; see the notes after them.", "values": {"electron_mass_mₑ": 33, "electron_masses_by_direction_mₑ": {"at 7° from [101]": 24, "along b": 25, "at 30° from c": "over 50"}, "electron_density_of_states_mass_mₑ": 14, "effective_density_of_conduction_states_at_300_K_per_cm3": 1.4e+21, "distance_to_the_next_conduction_band_of_its_spin_eV": 4.16, "hole_mass_mₑ": 3.7, "hole_masses_by_direction_mₑ": {"at 16° from c": 2.2, "along b": 4.5, "at 16° from the normal to the bc plane": 8.0}, "hole_density_of_states_mass_mₑ": 4.9, "effective_density_of_valence_states_at_300_K_per_cm3": 2.7e+20, "distance_to_the_next_valence_band_of_its_spin_eV": 0.1}, "structure": {"cell": {"a": 7.344, "b": 9.912, "c": 3.689, "beta": 93.83}, "sites": [["Li", "4e", 0.25, 0.25, 0], ["Cu", "2c", 0, 0, 0.5], ["Cl", "4h", 0, 0.2345, 0.5], ["Cl", "4i", 0.2387, 0, 0.9345]], "relaxed_in": "r²SCAN", "starting_structure": "a calculated one, made by putting other elements into a structure from the Materials Project or the Crystallography Open Database and relaxing it with the learned potential PET-OMat"}, "ground_state": {"method": "r²SCAN", "program": "dft", "energy_above_hull_meV_per_atom": 12, "magnetic_order": "antiferromagnetic"}, "notes_on_the_results": {"notes": ["Electrons: 23.8 mₑ at 7° from [101], 25.2 along b and 100 at 30° from c, with a harmonic mean of 32.8. Their density-of-states mass, with all bands and valleys, is 14.5 mₑ. At the edge's own wavevector, the next band of its spin lies 5.42 eV higher. Among the states within 0.1 eV of the edge, that vertical distance falls to about 4.16 eV.", "The gap of these bands, 1.14 eV, is well under HSE06's, 2.98, but HSE06 can overstate the gaps of such compounds, so either may be the nearer.", "The magnetic cell is twice as large as the crystal's primitive cell. That folds the bands, so the next band can be the same one, brought from another wavevector.", "The remaining notes are on the crystal's structure and ground state.", "Without a U, the gap in r²SCAN of a compound with moments on an open d shell can be several times too narrow."], "on_the_method": {"known_error": "We have no test on magnets or on bands as narrow as its electrons' and holes', whose masses depend strongly on the functional, and whose real carriers often hop as small polarons."}}, "run_times": {"this_property": ["r²SCAN single point with band energies, 5 runs (14 atoms, 150 k-points, spin-polarised): from 21 s (bands at 60 k-points) to 46 s (bands at 320 k-points) on 16 vCPUs, summing to 2.9 min.", "BoltzTraP2, band interpolation and Boltzmann transport (14 atoms, 8 bands, 359 irreducible k-points): 6 s on 4 vCPUs (AMD EPYC).", "Together these used 47 vCPU-minutes."]}}